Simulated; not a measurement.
{"formula": "Cs2AgBiBr6", "space_group": "Fm-3m", "property": "relaxed structure and ground state", "method": {"name": "vdW-DF2", "program": "VASP 6.6.1", "in_general": "The crystal is relaxed with density functional theory in VASP, a plane-wave PAW code, using vdW-DF2, a nonlocal van der Waals functional, with spin. DFT starts from a learned potential's guess (PET-MAD or PET-OMat) where that lies near the starting structure, and from the starting structure too where the guess goes far. A few collinear magnetic orders are tried wherever a moment survives, and the relaxation keeps the starting symmetry unless such an order lowers it. All this is at 0 K, for perfectly ordered crystals, without zero-point energy, spin–orbit coupling or a Hubbard U. VASP gives the energies, forces and stresses, and our own optimiser moves the atoms and the cell, with the stress corrected for the finite cutoff.", "caveats": ["Spin–orbit coupling, which is left out, may narrow or close this gap. In our tests on 266 insulators with bismuth, pooled over methods from PBE and r²SCAN to hybrids and G₀W₀, it took 0.45 eV off the gap in the median, and up to 1.7."]}, "structure": {"cell": {"a": 11.686}, "sites": [["Cs", "8c", 0.25, 0.25, 0.25], ["Ag", "4a", 0, 0, 0], ["Bi", "4b", 0.5, 0.5, 0.5], ["Br", "24e", 0.2488, 0, 0]], "relaxed_in": "vdW-DF2", "starting_structure": "a calculated one from the Materials Project", "before_relaxation": {"space_group": "Fm-3m", "cell": {"a": 11.488}, "sites": [["Cs", "8c", 0.25, 0.25, 0.25], ["Ag", "4a", 0, 0, 0], ["Bi", "4b", 0.5, 0.5, 0.5], ["Br", "24e", 0.2492, 0, 0]]}}, "values": {"volume_Å3_per_atom": 39.89, "density_g_per_cm3": 4.42, "formation_energy_eV_per_atom": -1.215, "band_gap_eV": 1.37, "least_direct_gap_eV": 2.21, "magnetic_order": "none"}, "notes_on_the_results": {"notes": ["Relaxed Cs₂AgBiBr₆: space group Fm-3m, 10 atoms in the primitive cell, 39.89 Å³ per atom, 4.42 g/cm³", "Neighbours: Cs has 12 Br at 4.13 Å [CsBr₁₂ cuboctahedron]. Ag has 6 Br at 2.91 Å [AgBr₆ octahedron]. Bi has 6 Br at 2.93 Å [BiBr₆ octahedron]. Br has 1 Ag at 2.91 Å, 1 Bi at 2.93 Å (Ag–Br–Bi 180°) and 4 Cs at 4.13 Å.", "Formation energy: −1.215 eV per atom, from bcc Cs (space group Im-3m), fcc Ag (space group Fm-3m), rhombohedral Bi (space group R-3m) and solid Br₂ (space group Cmce).", "Magnetism: no moments survive from a start with parallel spins.", "Band gap (vdW-DF2): 1.37 eV, indirect, from X to L. The least direct gap is 2.21 eV, at a point near k = (0.6, 0.48, 0.41). Spin–orbit coupling, which is left out, may narrow or close this gap. In our tests on 266 insulators with bismuth, pooled over methods from PBE and r²SCAN to hybrids and G₀W₀, it took 0.45 eV off the gap in the median, and up to 1.7. Here k is in the reciprocal axes of the conventional cell."]}, "run_times": {"this_calculation": ["VASP, vdW-DF2 single point (10 atoms, 16 k-points, spin-polarised, light settings): 36 s on 16 vCPUs (AMD EPYC).", "The learned potential PET-OMat, finite-difference Hessian to precondition DFT's relaxation, 2 runs (10 atoms): 10 to 11 s each on 4 vCPUs (AMD EPYC).", "VASP, vdW-DF2 relaxation, 2 runs (10 atoms): 2.0 min (4×4×4 k-mesh, 3 steps) and 2.1 min (16 k-points, 4 steps) on 16 vCPUs (AMD EPYC).", "VASP, vdW-DF2 single point with band energies (10 atoms, 3×3×3 k-mesh, bands at 98 k-points): 2.7 min on 16 vCPUs (AMD EPYC).", "Together these used 2.0 vCPU-hours."]}}